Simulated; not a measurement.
{"formula": "NbNi12Al3", "space_group": "P4/mmm", "property": "magnetic moments under pressure", "method": {"name": "r²SCAN, from cells of slightly less and more volume with the shape and atoms relaxed, at 0 K", "program": "dft", "known_error": "In our tests of r²SCAN on three strongly magnetic metals, the net moment's fall with pressure was within 12% of the measured one in two of them, but three times too small in YFe₂, and in 29 crystals whose d ln m/d ln V was 1 or more, another meta-GGA found no magnetic order in half, and typically differed by a factor of two in the rest."}, "caution": "The crystal's structure or ground state is in some doubt; see the notes after the results.", "values": {"log_moment_slope_with_log_volume": 1.19, "hydrostatic_bulk_modulus_GPa": 209}, "structure": {"cell": {"a": 3.567, "c": 14.105}, "sites": [["Nb", "1a", 0, 0, 0], ["Ni", "1c", 0.5, 0.5, 0], ["Ni", "1d", 0.5, 0.5, 0.5], ["Ni", "2h", 0.5, 0.5, 0.2533], ["Ni", "4i", 0, 0.5, 0.1294], ["Ni", "4i", 0, 0.5, 0.3771], ["Al", "1b", 0, 0, 0.5], ["Al", "2g", 0, 0, 0.2557]], "relaxed_in": "r²SCAN", "starting_structure": "a calculated one, made by putting other elements into a structure from the Materials Project or the Crystallography Open Database and relaxing it with the learned potential PET-OMat"}, "ground_state": {"method": "r²SCAN", "program": "dft", "energy_above_hull_meV_per_atom": 1, "magnetic_order": "ferromagnetic", "kind_of_order_is_decided_in_this_method": false}, "notes_on_the_results": {"notes": ["With 2% less and more volume (steps of 0.02 in ln V), and the shape and atoms relaxed, in the same magnetic order, the pressure changes by +4.37 and −3.99 GPa, which is a bulk modulus of 209 GPa. Each 1% of volume changes a by 0.33% and c by 0.35%.", "The integral of the spin density's size, which is 0.17 μB per atom, changes by −2.37% when squeezed and by +2.38% when stretched, so d ln m/d ln V is 1.19. The net moment changes by −0.028 and +0.027 μB per formula unit.", "The remaining notes are on the crystal's structure and ground state.", "The magnetic order is undecided, since the lowest states are too close to rank with confidence. DFT often gives a metal weak moments that the real one lacks, so this one's may not be real."]}, "run_times": {"this_property": ["r²SCAN relaxation in a fixed cell, 7 runs (16 atoms, 484 k-points, spin-polarised): from 31 s (2 steps) to 55 s (3 steps) on 16 vCPUs (Intel Xeon), summing to 4.7 min."]}}